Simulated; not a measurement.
{"formula": "SrMgRhZn2", "space_group": "P4/mmm", "property": "relaxed structure and formation energy", "method": {"name": "r²SCAN", "program": "dft", "known_error": "On alloys and other crystals with few anions or none in our tests, it missed measured formation enthalpies by 0.05 eV per atom and volumes by 1.5% on average. Its competing phases and elements may have used any of our builds. Put on one zero, their energies agreed within 0.13 meV per atom in nine of ten, but about one magnetic run in fifty ended in another state."}, "notes": ["A learned potential took the relaxation's first steps, and DFT finished it. No distortion of lower symmetry was looked for, except any that an order of spins or orbitals brings, so the crystal may be unstable against one.", "The hull is built from a list of measured and predicted phases of these elements, in the same method. Most of those were relaxed by a learned potential and then loosely by DFT, which in a few left the potential's cell as it was.", "In our tests the cohesive energies of 22 transition metals missed by 0.4 eV per atom on average, and a compound carries its elements' errors in proportion.", "The states at the Fermi level are averaged over about 0.1 eV.", "The formation energy is relative to fcc Sr (ferromagnetic in r²SCAN, unlike the real metal; the moments lower that metal by about 8 meV per Sr atom), hcp Mg, fcc Rh and hcp Zn.", "Our list of phases has no other structure of this formula, so none was compared."], "structure": {"cell": {"a": 4.864, "c": 4.844}, "sites": [["Sr", "1a", 0, 0, 0], ["Mg", "1c", 0.5, 0.5, 0], ["Rh", "1d", 0.5, 0.5, 0.5], ["Zn", "2e", 0, 0.5, 0.5]], "relaxed_in": "r²SCAN", "before_relaxation": {"source": "a calculated one from the Alexandria database", "space_group": "P4/mmm", "cell": {"a": 4.921, "c": 4.887}, "sites": [["Sr", "1a", 0, 0, 0], ["Mg", "1c", 0.5, 0.5, 0], ["Rh", "1d", 0.5, 0.5, 0.5], ["Zn", "2e", 0, 0.5, 0.5]]}}, "values": {"formation_energy_eV_per_atom": -0.302, "energy_above_hull_meV_per_atom": 87, "cohesive_energy_eV_per_atom": 2.68, "band_gap_eV": 0.0, "states_at_fermi_level_per_eV_per_atom": 0.4, "unenhanced_sommerfeld_coefficient_mJ_per_K2_per_mol_of_atoms": 0.94, "density_g_per_cm3": 5.01, "volume_Å3_per_atom": 22.92, "magnetic_order": "none", "dimensions_of_bonding": 3, "is_polar": false, "nearest_neighbours_Å": {"Mg–Rh": 2.42, "Rh–Zn": 2.43, "Sr–Zn": 3.43}, "neighbours": {"Sr": "8 Zn at 3.43 Å and 4 Mg at 3.44 Å [cuboctahedron]", "Mg": "2 Rh at 2.42 Å (180° apart), 8 Zn at 3.43 Å and 4 Sr at 3.44 Å", "Rh": "2 Mg at 2.42 Å and 4 Zn at 2.43 Å", "Zn": "2 Rh at 2.43 Å (180° apart), 4 Sr at 3.43 Å, 4 Mg at 3.43 Å and 4 Zn at 3.44 Å"}, "lowest_mixture_of_other_formulas": [{"formula": "Mg2RhZn3", "space_group": "R-3m", "share_of_atoms": 0.6, "formation_energy_eV_per_atom": -0.399, "structure_is_from": "Alexandria"}, {"formula": "Sr2RhZn", "space_group": "R3m", "share_of_atoms": 0.4, "formation_energy_eV_per_atom": -0.373, "structure_is_from": "Alexandria"}], "energy_above_that_mixture_meV_per_atom": 87}, "notes_on_the_results": {"notes": ["No lower state came from starting with parallel spins."]}, "run_times": {"relaxation_and_ground_state": ["The learned potential PET-MAD, first guess at the structure, which DFT may not use (5 atoms): 14 s on 4 vCPUs (AMD EPYC).", "r²SCAN single point, 5 runs (5 atoms): from 4 s (250 k-points, light settings) to 11 s (5×5×5 k-mesh, spin-polarised) on 4 vCPUs, summing to 36 s.", "r²SCAN relaxation, 2 runs (5 atoms, 4 steps): 15 s (320 k-points) and 16 s (686 k-points) on 4 vCPUs (Intel Xeon).", "r²SCAN single point with band energies (5 atoms, 392 k-points, bands at 193 k-points): 15 s on 4 vCPUs (Intel Xeon).", "Together these used 6.4 vCPU-minutes."]}}